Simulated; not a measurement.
{"film": "amorphous In–Ga–Zn oxide (In:Ga:Zn = 4:1:1)", "defect": "an oxygen vacancy", "method": "Plane-wave PAW DFT in VASP 6.6.1, with the potentials In_d, Ga_d_GW, Zn, O and H, at 450 eV, in a periodic amorphous cell of about 72 metal atoms, made self-consistent at the one k-point (¼, ¼, ¼). Each run begins with a rough one in PBEsol, which in a charged cell gives a BRMIX warning, as it starts from neutral atoms. Every run is a single point at a structure that r²SCAN relaxed in our DFT code, in a cell that a learned potential had quenched. A defect's structure is a minimum from a search about one site. It needn't be the lowest there, nor its charge the stable one. The cell has one defect for about 100 O, and a uniform background cancels any charge. Its O are matched to the perfect film's by the least movement, which also names any vacant site, and a distance from the defect is from the nearest of that site and its H. r²SCAN and LAK are meta-GGAs, and HSE06 is a screened hybrid. A quadrupole coupling, as NMR sees it, is C_Q = eQV_zz/h, where V_zz is the largest principal value in size of the electric field gradient at the nucleus, with the atoms at rest and no spin. η is that tensor's asymmetry, from 0 to 1, and near 1 the sign of C_Q means little. Q is 2.85783 for ²H, −25.58 for ¹⁷O, 772 for ¹¹⁵In, 107 for ⁷¹Ga and 122 for ⁶⁷Zn, in mb (Pyykkö, Mol. Phys. 116, 1328, 2018), the last good to 8%. The cores are frozen, so their polarisation is left out. The atoms described are any H, any hydroxyl's O, the nearest metal to any H on metal and, where electrons are trapped, the nearby metal or pair of metals whose spheres gain most s electrons in r²SCAN. Beside an H, those must also match the metals that hold the electrons in our DFT code. If that leaves no O or no metal, the most changed one is added, which is that within 4 Å whose 1s level the defect moves most, up or down. In, Ga and Zn count as bonded to O within 2.65, 2.35 and 2.5 Å, and to H within 2.45, 2.2 and 2.25, and H to O within 1.3.", "film's_making": "The film is modelled by 7 cubic, periodic and stoichiometric cells of 174 atoms, with no surface and no hydrogen of their own. A learned potential cooled each from a melt, at 10 K/ps from 1,900 to 700 K, at no pressure. 1 more of this film's cells was dropped for beginning to crystallise. r²SCAN relaxed the cells to zero pressure, though a cube keeps a shear stress of about 1 GPa, and aged them: it put a vacancy (neutral, and +2) or a proton at each O, or a hydride beside each metal atom, relaxed, undid that and relaxed again, and kept any form that was over 0.04 eV lower with no O–O or metal–metal bond. A wider search can still find lower ones. A sputtered or ALD film isn't made so, and its structure may differ.", "known_errors": "Against PySCF's r²SCAN with all electrons in 11 small molecules, the gradients at In, Ga and Zn were on average 10 to 12% too small with the usual potentials, and 2 to 4% with semicore ones, which free the next s and p shells. With either they were about 4% too small at O, and 3% too large at H. In four cells of amorphous InGaZnO₄, semicore potentials raised In's by 10%, Ga's by 9% and Zn's by 4%. No value here is corrected for that. In five defects' cells with the usual potentials, a cutoff of 600 eV or four k-points moved an element's in r²SCAN by under 1% on average. No larger cell was tried, and no second code has repeated a film.", "lab_check": "Against seven measured couplings of Zn, Ga and O in crystalline oxides and hydroxides, r²SCAN's median miss was 20%, which misses our bar of 15%, LAK's 20% and HSE06's 18%. r²SCAN's were 20 to 26% too small at three Ga, 43% at the one Zn, and up to 17% too large at three O. With semicore potentials, which we tried afterwards, its median miss was 18%. We found none at In or H, or in a film.", "series": "Quadrupole couplings: oxygen vacancies in amorphous In–Ga–Zn oxide (In:Ga:Zn = 4:1:1)", "cell": {"name": "cell 4, site 98", "atoms_with_no_defect": "In48 Ga12 Zn12 O102", "side_Å": 13.05, "film's_density_g/cm³": 6.37}, "charge": "0", "metals_about_the_vacant_site_in_the_perfect_film": "In3Zn", "atoms_within_4_Å_of_the_defect_or_described_below,_by_their_numbers_in_this_cell,_xyz_in_Å": "the vacant site: 0.00 0.00 0.00; In 22: 1.00 0.91 -1.01; In 37: -1.73 -0.69 -0.91; Zn 62: 1.18 -1.63 1.05; In 17: -0.86 1.83 1.32; O 102: 0.91 0.99 2.18; O 133: -2.45 0.99 0.25; O 76: -2.04 -1.62 1.36; O 73: -0.56 -1.99 -2.12; O 157: 0.22 3.04 0.01; O 95: 1.40 -2.76 -0.44; O 142: 2.67 1.80 0.17; O 115: 2.60 -0.28 -1.89; Zn 61: 1.50 -1.86 -2.23; O 110: 3.05 -0.84 1.09; O 117: 0.40 1.74 -2.83; O 98: 0.54 -1.84 2.81; Ga 54: 2.75 0.89 1.83; O 130: -1.89 0.87 3.05; O 134: -2.45 0.54 -2.75; Ga 53: -3.10 -0.32 2.18; In 3: 0.11 0.35 3.98", "about_this_form": ["In r²SCAN this form's highest filled level lies over the conduction edge or within 0.3 eV of it, so in a larger cell the band may take its electrons."], "nuclei": [{"nucleus": "¹⁷O of atom 102", "is": "the most changed O within 4 Å", "neighbours_(and_how_many_O_each_metal_has)": "Ga at 1.87 Å (5 O), In at 2.08 Å (6 O), In at 2.14 Å (5 O)", "from_the_defect_Å": 2.56, "in_the_perfect_film": "Ga at 1.85 Å (5 O), In at 2.07 Å (6 O), In at 2.17 Å (6 O)", "moved_from_there_Å": 0.28, "in_the_perfect_film_in_r²SCAN": {"C_Q_MHz": 5.1, "η": 0.68}, "C_Q_MHz": {"r²SCAN": 4.74, "LAK": 4.46, "HSE06": 5.0}, "η": {"r²SCAN": 0.77, "LAK": 0.82, "HSE06": 0.74}}, {"nucleus": "¹¹⁵In of atom 22", "is": "a metal with a share of the trapped electrons", "neighbours": "O at 2.09, 2.18, 2.23 and 2.49 Å; nearest metal Zn at 3.06 Å", "from_the_defect_Å": 1.69, "in_the_perfect_film": "O at 2.04, 2.09, 2.12, 2.12 and 2.29 Å; nearest metal In at 3.20 Å", "moved_from_there_Å": 0.42, "s_electrons_gained_in_r²SCAN": 0.14, "in_the_perfect_film_in_r²SCAN": {"C_Q_MHz": 146, "η": 0.92}, "C_Q_MHz": {"r²SCAN": 159, "LAK": 169, "HSE06": 172}, "η": {"r²SCAN": 0.47, "LAK": 0.65, "HSE06": 0.58}}, {"nucleus": "¹¹⁵In of atom 37", "is": "a metal with a share of the trapped electrons", "neighbours": "O at 2.12, 2.17, 2.17, 2.33 and 2.47 Å; nearest metal In at 3.16 Å", "from_the_defect_Å": 2.07, "in_the_perfect_film": "O at 2.12, 2.15, 2.16, 2.20, 2.32 and 2.44 Å; nearest metal In at 3.17 Å", "moved_from_there_Å": 0.11, "s_electrons_gained_in_r²SCAN": 0.05, "in_the_perfect_film_in_r²SCAN": {"C_Q_MHz": 269, "η": 0.15}, "C_Q_MHz": {"r²SCAN": 256, "LAK": 260, "HSE06": 274}, "η": {"r²SCAN": 0.63, "LAK": 0.56, "HSE06": 0.61}}], "other_atoms_within_4_Å": {"columns": "the atom (and its neighbours), its distance from the defect in Å, C_Q in MHz in the perfect film in r²SCAN, the same here in r²SCAN, LAK and HSE06, and η here in r²SCAN", "rows": ["Zn 62 (3 O, was 4 O) 2.27 -20.3 39.4 39.6 39.5 0.84", "In 17 (5 O, was 6 O) 2.42 108 -104 -102 -109 0.72", "O 133 (In3) 2.66 1.81 1.66 1.63 1.93 0.52", "O 76 (In3Ga) 2.94 -3.12 -2.81 -2.76 -2.87 0.51", "O 73 (In2Zn) 2.96 4.52 4.36 3.94 4.55 0.27", "O 157 (In4) 3.05 1.17 2.44 2.25 2.61 0.56", "O 95 (In2Zn2) 3.13 2.17 2.62 -2.46 2.66 0.95", "O 142 (In3Ga) 3.22 2.02 1.88 1.80 1.92 0.17", "O 115 (In2Zn2) 3.23 1.98 -2.23 -2.06 -2.30 0.49", "Zn 61 (4 O) 3.26 -15.5 -15.4 -15.8 -16.0 0.95", "O 110 (InGaZn2) 3.35 -2.02 2.24 2.16 2.27 0.81", "O 117 (In3) 3.35 6.07 5.94 5.47 6.21 0.36", "O 98 (In3Zn) 3.40 1.50 1.85 1.66 1.96 0.78", "Ga 54 (5 O) 3.42 13.6 12.4 12.3 12.6 0.91", "O 130 (In2Ga2) 3.69 4.11 3.73 3.67 3.76 0.20", "O 134 (In3Ga) 3.72 2.29 2.04 1.91 2.17 0.77", "Ga 53 (4 O) 3.80 -24.8 -24.6 -24.8 -25.8 0.74", "In 3 (6 O) 4.00 219 207 205 216 0.80"]}, "run_times": ["r²SCAN ground state, with core levels and field gradients, in VASP, 2 runs (173 to 174 atoms): 580 to 749 s each on 16 vCPUs (AMD EPYC, Intel Xeon).", "LAK ground state, with core levels and field gradients, in VASP (173 atoms): 1,029 s on 16 vCPUs (Intel Xeon).", "HSE06 ground state, with core levels and field gradients, in VASP (173 atoms): 3,090 s on 16 vCPUs (Intel Xeon)."]}